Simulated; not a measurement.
{"formula": "Li5AlO4", "space_group": "Pmmn", "property": "lattice thermal conductivity", "of": {"temperature_K": 300}, "method": {"name": "the phonons' Boltzmann equation with three-phonon, four-phonon and isotope scattering, and wave-like tunnelling between branches, on forces from r²SCAN", "program": "The DFT code, phono3py 4.13 and FourPhonon 1.3, with our own scripts for the force constants", "known_error": "In our test of r²SCAN near 300 K on 44 crystals that are bonded in three dimensions, it lay typically 13% above single crystals' measured values and 50% above polycrystals', and one in ten was off by a factor of 2."}, "notes": ["The conductivity is a mean over directions, for the perfect lattice as it is at 0 K, whether or not that survives to this temperature.", "The force constants were fitted to the forces in 70 randomly displaced supercells, with Born charges found by perturbation theory with r²SCAN.", "The strongest bonds set the cubic forces' share, which says little of a loosely held atom.", "The carriers' medians are weighted by the heat that each mode carries, and that of the free path needn't be the product of the other two. These medians follow whichever modes still carry the heat, so more scattering can raise them.", "Branches are counted from the lowest at each wavevector.", "The phonons' mesh has 315 wavevectors, and a listed mode's share of the heat is that of all its equivalent wavevectors together. The modes nearest Γ also stand for the longer waves that the mesh misses, so their shares, and those of the lowest frequencies, depend on the mesh.", "Tunnelling between branches is in the conductivity, and is left out of the shares of the heat and of the medians.", "An element's sites are numbered in the order in which the structure lists them.", "Wavevectors q are in the reciprocal axes of the conventional cell.", "The remaining notes are on the crystal's structure and ground state.", "A real form can lie above another if it is made at high pressure or temperature. DFT can also misrank two forms, as r²SCAN puts rutile above anatase, and hcp Co above bcc.", "The gap in r²SCAN is typically 20 to 30% too narrow, by our tests."], "values": {"conductivity_W_per_m_K": 9.1, "conductivity_by_axis_W_per_m_K": {"a": 10, "b": 7.7, "c": 9.1}, "isotopically_pure_conductivity_W_per_m_K": 9.2, "conductivity_in_100_nm_grains_W_per_m_K": 6.6, "conductivity_by_axis_within_one_100_nm_grain_W_per_m_K": {"a": 7.3, "b": 6.3, "c": 6.0}, "frequency_below_which_heat_is_carried_in_100_nm_grains_cm-1": {"50%": 129, "90%": 300}, "percent_of_heat_by_the_lowest_three_branches_in_100_nm_grains": 70, "lattice_thermal_diffusivity_mm2_per_s": 2.9, "isochoric_heat_capacity_MJ_per_m3_K": 3.1, "heat_carriers": {"median_free_path_nm": 25, "median_speed_km_per_s": 4.6, "median_lifetime_ps": 4.5, "percent_of_heat_capacity_that_carries_half_the_heat": 0.95}, "frequency_below_which_heat_is_carried_cm-1": {"50%": 106, "90%": 240}, "percent_of_heat_by_frequency_cm-1": {"0 to 50": 12, "50 to 100": 34, "100 to 150": 24, "150 to 200": 15, "200 to 250": 5, "250 to 300": 2, "300 to 350": 2, "350 to 400": 1, "over 400": 4}, "percent_of_heat_by_branch": {"1": 30, "2": 26, "3": 22, "4": 5, "5": 4, "6": 2, "7 to 60": 12}, "modes_that_carry_the_most_heat": [{"branch": 1, "at": "q = (1/7, 0, 1/9)", "equivalent_wavevectors": 4, "frequency_cm-1": 55, "speed_km_per_s": 4.9, "lifetime_ps": 40, "percent_of_heat": 4.7}, {"branch": 1, "at": "q = (0, 0, 1/9)", "equivalent_wavevectors": 2, "frequency_cm-1": 37, "speed_km_per_s": 4.6, "lifetime_ps": 69, "percent_of_heat": 4.0}, {"branch": 2, "at": "q = (1/7, 0, 0)", "equivalent_wavevectors": 2, "frequency_cm-1": 36, "speed_km_per_s": 4.9, "lifetime_ps": 66, "percent_of_heat": 4.0}, {"branch": 3, "at": "q = (0, 0, 1/9)", "equivalent_wavevectors": 2, "frequency_cm-1": 67, "speed_km_per_s": 8.2, "lifetime_ps": 20, "percent_of_heat": 3.7}, {"branch": 3, "at": "q = (1/7, 0, 0)", "equivalent_wavevectors": 2, "frequency_cm-1": 65, "speed_km_per_s": 8.4, "lifetime_ps": 13, "percent_of_heat": 2.4}, {"branch": 3, "at": "q = (1/7, 0, 1/9)", "equivalent_wavevectors": 4, "frequency_cm-1": 91, "speed_km_per_s": 8.0, "lifetime_ps": 7.1, "percent_of_heat": 2.2}, {"branch": 1, "at": "q = (1/7, 1/5, 1/9)", "equivalent_wavevectors": 8, "frequency_cm-1": 75, "speed_km_per_s": 4.8, "lifetime_ps": 8.1, "percent_of_heat": 1.9}, {"branch": 1, "at": "q = (1/7, 0, 0)", "equivalent_wavevectors": 2, "frequency_cm-1": 34, "speed_km_per_s": 4.5, "lifetime_ps": 35, "percent_of_heat": 1.8}], "heat_capacity_weighted_anharmonic_linewidth_percent_of_frequency": 2.3, "cubic_forces_at_classical_thermal_displacements_percent_of_harmonic": 19, "four_phonon_percent_of_heat_carrying_phonons_scattering": 5, "tunnelling_percent_of_conductivity": 8}, "structure": {"origin_choice": 2, "cell": {"a": 6.272, "b": 6.386, "c": 4.594}, "sites": [["Li", "2a", 0.25, 0.25, 0.2062], ["Li", "8g", 0.011, 0.5524, 0.2544], ["Al", "2b", 0.25, 0.75, 0.7752], ["O", "4e", 0.25, 0.5173, 0.9847], ["O", "4f", 0.5133, 0.25, 0.4308]], "relaxed_in": "r²SCAN", "starting_structure": "a calculated one from the Materials Project"}, "ground_state": {"method": "r²SCAN", "program": "dft", "energy_above_hull_meV_per_atom": 6, "magnetic_order": "none"}, "notes_on_the_results": {"notes": ["The conductivity would be 5% higher without four-phonon scattering, and unchanged in the relaxation-time approximation.", "Our own correction for the longest sound waves, which phono3py's mesh samples poorly, gives 14% of the conductivity.", "The grains' walls are taken to scatter every phonon. The conductivity in grains includes 0.71 W/(m K) of tunnelling, which was calculated again with the walls' scattering added to the modes' widths. The values by axis within one grain include tunnelling.", "Tunnelling isn't calculated again for the mean values without four-phonon scattering and with one isotope of each element, but is held at 0.70 W/(m K).", "By the fitted force constants, the lowest optical mode at Γ is 186 cm⁻¹, with 61% of its kinetic energy on O (60% on O1), 21% on Li (16% on Li2) and 18% on Al; and the lowest mode of the waves that double the cell, at q = (1/2, 0, 0), is 118 cm⁻¹, moving the atoms mostly along b, with 54% of its kinetic energy on O (33% on O1 and 21% on O2), 26% on Li (21% on Li2) and 20% on Al. A mode can be low because its atoms are heavy, so these shares needn't show which atom is held most loosely.", "A separate calculation of its harmonic spectrum, by frozen waves, found no imaginary mode at its own wavevectors.", "The remaining notes are on the crystal's structure and ground state.", "The crystal lies 6 meV per atom above another structure of this formula, one from the Materials Project in space group Pbca."]}, "run_times": {"this_property": ["Drawing of randomly displaced supercells: 2 s on 4 vCPUs (AMD EPYC).", "r²SCAN single point, 20 runs: from 10 s (60 atoms, 6 k-points) to 16 s (80 atoms, 4 k-points) on 4 vCPUs (AMD EPYC), summing to 4.4 min.", "r²SCAN single point, 54 runs: from 5 s (80 atoms, 2×2×2 k-mesh) to 13 s (100 atoms, 2×2×2 k-mesh) on 16 vCPUs (AMD EPYC), summing to 8.1 min.", "r²SCAN DFPT permittivity and Born charges with their ground state (20 atoms, 48 k-points, further k-points of its own for the field's response): 10 s on 16 vCPUs (AMD EPYC).", "phono3py and FourPhonon, phonon Boltzmann transport with three-phonon scattering and randomly sampled four-phonon processes, after a fit of force constants to given forces (20 atoms, 315 three-phonon q-points): 5.2 min on 16 vCPUs (AMD EPYC).", "Together these used 3.9 vCPU-hours."]}}